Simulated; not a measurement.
{"material": "amorphous Ti₄₈La₃₂Nb₂₀ oxide", "nominal_atomic_percent": {"La": 10.88, "Nb": 6.8, "O": 65.99, "Ti": 16.33}, "how_its_cells_were_made": "The learned potential PET-MAD-S 1.6 cooled 6 melts of about 102 atoms (starting temperature 3300 to 4100 K) at 72 to 91 K/ps, with its pressure corrected to DFT's, to 45% of their starting temperature, and then to 300 K in a few ps. VASP, in r²SCAN+rVV10 without spin, then relaxed each glass's atoms and volume at 0 K. Springs kept the hot anions from pairing. So fast a quench leaves more disorder than a real glass has, and the composition may really crystallise or unmix.", "cell": "Number 4 of 6. One cell's values scatter about the glass's.", "atoms_in_the_cell": {"La": 11, "Nb": 7, "O": 68, "Ti": 17}, "structure": {"method": "A learned potential's quench, last relaxed in r²SCAN+rVV10 by our DFT code.", "cubic_cell_side_angstrom": 11.064, "positions_angstrom": {"La": [[9.0, 2.04, 9.16], [5.98, 7.68, 9.01], [8.92, 9.67, 0.54], [5.76, 3.61, 2.45], [3.0, 5.27, 10.79], [8.88, 5.91, 3.37], [2.99, 1.62, 4.74], [2.6, 9.33, 10.81], [1.66, 5.91, 4.69], [0.33, 11.01, 6.84], [7.37, 4.37, 6.25]], "Nb": [[10.8, 2.95, 3.8], [1.96, 8.01, 7.71], [5.04, 6.6, 4.14], [1.11, 3.14, 8.06], [4.03, 4.97, 7.25], [0.63, 1.61, 0.31], [6.91, 0.29, 3.01]], "O": [[3.33, 7.62, 4.3], [0.15, 1.29, 4.71], [3.67, 3.5, 6.13], [6.66, 5.43, 4.06], [7.7, 1.96, 7.09], [4.27, 7.55, 0.14], [4.09, 9.75, 1.85], [9.19, 9.1, 6.65], [1.43, 3.56, 0.61], [10.37, 0.4, 11.03], [4.97, 4.2, 0.22], [9.78, 10.97, 8.41], [3.04, 3.6, 8.65], [0.74, 4.43, 6.58], [10.51, 4.42, 2.38], [10.06, 2.99, 0.02], [1.4, 3.62, 4.14], [7.34, 1.93, 2.39], [3.55, 2.38, 2.56], [5.63, 8.55, 5.22], [10.73, 2.17, 7.39], [4.0, 5.26, 3.44], [0.0, 7.15, 8.19], [2.09, 7.21, 9.54], [6.63, 9.64, 7.38], [2.29, 0.57, 0.56], [6.23, 2.69, 4.91], [7.28, 10.96, 4.9], [7.15, 5.52, 9.76], [2.21, 10.95, 3.13], [5.22, 1.14, 0.81], [2.03, 8.3, 2.05], [6.8, 2.54, 10.05], [9.79, 5.76, 10.51], [7.31, 7.0, 6.88], [11.06, 7.25, 3.56], [6.98, 7.78, 0.2], [0.99, 1.91, 9.56], [7.66, 5.12, 1.43], [0.01, 1.68, 2.27], [4.47, 1.1, 9.18], [10.85, 9.85, 4.68], [8.5, 8.06, 4.45], [10.14, 6.34, 5.76], [2.28, 1.58, 7.16], [0.58, 4.66, 9.14], [2.6, 6.2, 6.96], [8.99, 11.0, 2.86], [5.05, 0.5, 3.45], [1.67, 9.68, 8.46], [0.9, 6.22, 0.7], [4.63, 5.67, 8.97], [4.84, 0.74, 6.55], [8.5, 8.5, 9.37], [3.94, 8.59, 7.57], [0.11, 8.5, 10.82], [9.36, 7.34, 1.45], [6.8, 10.03, 1.64], [3.27, 10.08, 5.28], [7.56, 11.04, 9.76], [1.01, 8.25, 6.13], [9.33, 3.75, 4.63], [5.5, 3.53, 7.89], [5.14, 5.89, 6.08], [5.65, 7.55, 2.63], [10.93, 9.62, 1.98], [5.17, 9.82, 10.4], [9.11, 4.5, 7.79]], "Ti": [[0.17, 6.92, 10.02], [7.4, 8.46, 5.95], [0.21, 7.81, 1.81], [10.18, 8.25, 5.28], [3.75, 0.78, 1.83], [5.98, 4.1, 9.77], [5.82, 0.49, 10.28], [10.72, 10.99, 3.21], [10.9, 4.46, 0.59], [4.66, 9.73, 6.31], [4.01, 2.1, 7.81], [2.99, 9.29, 3.28], [6.57, 1.27, 5.92], [10.51, 5.48, 7.38], [8.36, 9.88, 8.32], [8.12, 6.25, 0.19], [5.5, 8.52, 1.08]]}}, "density": {"method": "The volume that VASP's r²SCAN+rVV10 gave after the learned potential's quench.", "known_error": "It was 4% from the measured density (root mean square) in 45 oxide glasses and dense films.", "g_per_cm3": 5.0}, "thermal_conductivity": {"method": "Calculated by the harmonic theory of Allen and Feldman, in r²SCAN+rVV10 without spin, by our plane-wave PAW DFT code. That relaxed the cell's atoms again at its volume, to 0.003 eV/Å, and found its force constants by perturbation theory, at 500 eV and Γ. They were interpolated to 4×4×4 wavevectors, with the long-ranged forces of the Born charges. A mode's diffusivity sums its couplings to the others by the heat flux, and we gave that sum's delta function a Gaussian's standard deviation of 1 meV, which is four spacings of the lower half of the modes. The modes have Bose–Einstein statistics, and the structure is frozen at every temperature. Anharmonicity, the long free paths of sound waves, any electrons' heat and a film's interfaces are left out.", "known_error": "It usually reads low, and it failed its check on films. For about 55 bulk oxide glasses at room temperature, it gave a median 0.8 of the measured value, and 0.65 to 1.1 for eight in ten. About a quarter of those were measured as diffusivities, which we multiplied by our own heat capacities. For 19 oxide and nitride films the median was 0.8 too, but that range was 0.5 to 1.6, and it predicted the changes between one laboratory's films no better than assuming none. In–Zn and In–Ga–Zn oxides read 0.45 to 0.75, and no oxide of Hf or Zr could be checked. Other temperatures are nearly unchecked, and the cold values can be much lower still, as Si₃N₄'s was at 100 K.", "at_300_k_w_per_m_k": 0.847, "along_x_y_and_z_at_300_k_w_per_m_k": [0.827, 0.852, 0.863], "by_temperature_w_per_m_k": {"100 K": 0.413, "150 K": 0.579, "200 K": 0.699, "250 K": 0.785, "300 K": 0.847, "400 K": 0.927, "500 K": 0.972, "600 K": 1.0}}, "dielectric_response": {"method": "Perturbation theory in r²SCAN+rVV10 by our DFT code, on a shifted 2×2×2 mesh, with the ions' part from the harmonic modes at Γ. One soft mode can dominate that part in a cell.", "known_error": "These weren't themselves checked against measurements. In 356 oxide cells both constants were a median 2% above those of a method in VASP, whose static constant erred by about 25% against measured oxides. That one was 1.6 to 1.8 times too high for five of nine films with much La or Zr, and only 0.4 to 0.6 of the four highest measured constants, those of Nb₂O₅, SrTa₂O₆, LaLuO₃ and a bismuth borate.", "electronic_dielectric_constant": 4.79, "static_dielectric_constant": 28.2, "mean_born_charges_e": {"La": 4.48, "Nb": 6.04, "O": -2.55, "Ti": 4.83}}, "run_times": ["r²SCAN+rVV10 relaxation, perturbation theory with a field and Allen–Feldman sums in our DFT code (103 atoms): 507 s on 16 vCPUs (AMD EPYC)."]}